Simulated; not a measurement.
{"formula": "TiCrB4", "space_group": "P6/mmm", "property": "electric field gradients and quadrupole couplings", "method": {"name": "r²SCAN", "program": "dft", "known_error": "In our tests on 74 crystals, none a known magnet or with a U, 83 quadrupole couplings lay typically 10% from the measured ones, but small ones can be far off, and in four salts with nearly degenerate d orbitals Fe's Mössbauer splittings were mostly 1.6 to 3 times too large."}, "notes": ["The gradients are for atoms at rest. Vzz is the tensor's principal value of largest size. A coupling is the size of eQVzz/h, for the isotope's tabulated quadrupole moment Q (Stone, IAEA, INDC(NDS)-0833, 2021).", "The gradients are those of the magnetic state, whose order, uneven filling of the orbitals or slight distortion can give a site a gradient or an asymmetry that the structure's symmetry forbids. Where it makes a site's atoms differ, the largest is given. An NQR line leaves out the hyperfine field of that order, which would split it.", "The remaining notes are on the crystal's structure and ground state.", "r²SCAN puts the magnetic metals Cr, Fe and Co too low in energy beside many of their compounds, so one that has been made can seem unstable, most of all where that element is among its competing phases.", "r²SCAN can give a metal moments that are too large, or that the real one lacks, and can choose the wrong order."], "caution": "Some of these results are doubtful; see the notes after them.", "values": {"sites": {"Ti": {"Vzz_1e21_V_per_m2": 2.13, "asymmetry": 0.0, "isotope": "49Ti", "quadrupole_coupling_size_MHz": 12.7, "highest_NQR_line_MHz": 2.72}, "Cr": {"Vzz_1e21_V_per_m2": 3.18, "asymmetry": 0.0, "isotope": "53Cr", "quadrupole_coupling_size_MHz": 11.5, "highest_NQR_line_MHz": 5.77}, "B": {"Vzz_1e21_V_per_m2": 0.37, "asymmetry": 0.0, "Vzz_axis": "along c", "isotope": "11B", "quadrupole_coupling_size_MHz": 0.36, "highest_NQR_line_MHz": 0.18}}}, "structure": {"cell": {"a": 3.019, "c": 6.207}, "sites": [["Ti", "1a", 0, 0, 0], ["Cr", "1b", 0, 0, 0.5], ["B", "4h", "1/3", "2/3", 0.2587]], "relaxed_in": "r²SCAN", "starting_structure": "a calculated one from the Materials Project"}, "ground_state": {"method": "r²SCAN", "program": "dft", "energy_above_hull_meV_per_atom": 14, "magnetic_order": "ferromagnetic"}, "notes_on_the_results": {"notes": ["By Löwdin's projections, B's p orbital along the axis of Vzz holds 0.91 electrons, and the two across it 0.87 each on average. These counts move charge from anions to cations, so they compare only between sites with like neighbours, and to about 0.03 electron. In our tests an imbalance of under 0.2 electron followed the gradient poorly.", "At Ti and Cr, a coarser mesh of k-points may change the gradient by up to a quarter, or by 0.04 × 10²¹ V/m² where it is small."]}, "run_times": {"this_property": ["r²SCAN single point with electric field gradients (6 atoms, 9,477 k-points, spin-polarised): 22 s on 16 vCPUs (AMD EPYC).", "r²SCAN single point with electric field gradients (6 atoms, 4,410 k-points, spin-polarised): 46 s on 4 vCPUs (AMD EPYC).", "r²SCAN single point (6 atoms, 2,048 k-points, spin-polarised): 18 s on 4 vCPUs (AMD EPYC).", "Together these used 10 vCPU-minutes."]}}